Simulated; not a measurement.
{"formula": "ZrRhPdGa", "space_group": "F-43m", "property": "relaxed structure and formation energy", "method": {"name": "r²SCAN", "program": "dft", "known_error": "On alloys and other crystals with few anions or none in our tests, it missed measured formation enthalpies by 0.05 eV per atom and volumes by 1.5% on average. Its competing phases and elements may have used any of our builds. Put on one zero, their energies agreed within 0.13 meV per atom in nine of ten, but about one magnetic run in fifty ended in another state."}, "notes": ["A learned potential took the relaxation's first steps, and DFT finished it. No distortion of lower symmetry was looked for, except any that an order of spins or orbitals brings, so the crystal may be unstable against one.", "The hull is built from a list of measured and predicted phases of these elements, in the same method. Most of those were relaxed by a learned potential and then loosely by DFT, which in a few left the potential's cell as it was.", "In our tests the cohesive energies of 22 transition metals missed by 0.4 eV per atom on average, and a compound carries its elements' errors in proportion.", "The states at the Fermi level are averaged over about 0.1 eV.", "Our list of phases has no other structure of this formula, so none was compared."], "structure": {"cell": {"a": 6.355}, "sites": [["Zr", "4a", 0, 0, 0], ["Rh", "4c", 0.25, 0.25, 0.25], ["Pd", "4d", 0.75, 0.75, 0.75], ["Ga", "4b", 0.5, 0.5, 0.5]], "relaxed_in": "r²SCAN", "before_relaxation": {"source": "a calculated one from the Alexandria database", "space_group": "F-43m", "cell": {"a": 6.409}, "sites": [["Zr", "4a", 0, 0, 0], ["Rh", "4c", 0.25, 0.25, 0.25], ["Pd", "4d", 0.75, 0.75, 0.75], ["Ga", "4b", 0.5, 0.5, 0.5]]}}, "values": {"formation_energy_eV_per_atom": -0.792, "energy_above_hull_meV_per_atom": 80, "cohesive_energy_eV_per_atom": 5.31, "band_gap_eV": 0.0, "states_at_fermi_level_per_eV_per_atom": 0.66, "unenhanced_sommerfeld_coefficient_mJ_per_K2_per_mol_of_atoms": 1.56, "density_g_per_cm3": 9.58, "volume_Å3_per_atom": 16.04, "magnetic_order": "none", "dimensions_of_bonding": 3, "is_polar": false, "nearest_neighbours_Å": {"Rh–Ga": 2.75, "Zr–Pd": 2.75, "Zr–Rh": 2.75}, "neighbours": {"Zr": "4 Rh at 2.75 Å, 4 Pd at 2.75 Å and 6 Ga at 3.18 Å", "Rh": "4 Zr at 2.75 Å, 4 Ga at 2.75 Å and 6 Pd at 3.18 Å", "Pd": "4 Zr at 2.75 Å, 4 Ga at 2.75 Å and 6 Rh at 3.18 Å", "Ga": "4 Rh at 2.75 Å, 4 Pd at 2.75 Å and 6 Zr at 3.18 Å"}, "lowest_mixture_of_other_formulas": [{"formula": "Rh2ZrGa", "space_group": "I4/mmm", "share_of_atoms": 0.5, "formation_energy_eV_per_atom": -0.945, "structure_is_from": "OQMD"}, {"formula": "ZrPdGa", "space_group": "P2_1/m", "share_of_atoms": 0.25, "formation_energy_eV_per_atom": -0.814, "structure_is_by_analogy": true}, {"formula": "ZrPd3", "space_group": "P6_3/mmc", "share_of_atoms": 0.167, "formation_energy_eV_per_atom": -0.847, "structure_is_from": "the Materials Project"}, {"formula": "PdGa", "space_group": "P2_13", "share_of_atoms": 0.083, "formation_energy_eV_per_atom": -0.656, "structure_is_from": "the Materials Project"}], "energy_above_that_mixture_meV_per_atom": 80}, "notes_on_the_results": {"notes": ["The formation energy is relative to ω-Zr (lower in r²SCAN than its usual form), fcc Rh, fcc Pd (ferromagnetic in r²SCAN, unlike the real metal; the moments lower that metal by about 10 meV per Pd atom) and α-Ga.", "No lower state came from starting with parallel or opposed spins."]}, "run_times": {"relaxation_and_ground_state": ["The learned potential PET-MAD, first guess at the structure, which DFT may not use (4 atoms): 10 s on 4 vCPUs (AMD EPYC).", "r²SCAN single point, 12 runs: from 4 s (4 atoms, 8×8×8 k-mesh, light settings) to 27 s (8 atoms, 256 k-points, spin-polarised, light settings) on 4 vCPUs (Intel Xeon), summing to 2.4 min.", "r²SCAN relaxation, 2 runs (4 atoms): 10 s (9×9×9 k-mesh, 4 steps) and 19 s (15×15×15 k-mesh, 5 steps) on 4 vCPUs (Intel Xeon).", "r²SCAN single point with band energies (4 atoms, 9×9×9 k-mesh, bands at 132 k-points): 13 s on 4 vCPUs (Intel Xeon).", "Together these used 13 vCPU-minutes."]}}